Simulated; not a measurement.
{"formula": "HgI", "space_group": "I4/mmm", "property": "refractive index and optical absorption", "method": {"name": "r²SCAN+rVV10 by independent particles, moved to HSE06's gap, without excitons, local fields, phonons or spin–orbit coupling", "program": "dft", "known_error": "In our tests on three crystals of molecules or rare-gas atoms the refractive index was 6 to 9% too high, partly because their relaxed cells are denser than the measured ones."}, "notes": ["If p, d or f levels of Hg and I form a band edge, spin–orbit coupling mixes them, which can shrink the spread between polarisations.", "The onsets rest on HSE06's gap, which is too narrow in such crystals, and leave out excitons, which lower a real edge and so take back much of that error, or reverse it. In our two tests, that gap lay 0.3 and 0.4 eV above the measured edge of absorption.", "Coordinates of k are in the reciprocal axes of the conventional cell."], "caution": "Some of these results are doubtful; see the notes after them.", "values": {"refractive_index_at_long_wavelengths": 2.75, "electronic_permittivity": 7.56, "refractive_index_at_589_nm": 3.19, "refractive_index_at_589_nm_by_polarisation": {"across c": 2.56, "along c": 4.19}, "birefringence_at_long_wavelengths": 1.02, "birefringence_at_589_nm": 1.631, "abbe_number": null, "onset_of_direct_absorption_at_1_per_μm_eV": 2.63, "onset_above_band_gap_eV": 0.45, "onset_of_direct_absorption_at_10_per_μm_eV": 2.7, "direct_absorption_at_589_nm_per_μm": 0, "efficiency_of_an_ideal_solar_cell_0.5_μm_thick_by_direct_absorption_percent": 8.1}, "structure": {"cell": {"a": 4.89, "c": 11.753}, "sites": [["Hg", "4e", 0, 0, 0.1111], ["I", "4e", 0, 0, 0.3467]], "relaxed_in": "r²SCAN+rVV10", "starting_structure": "a measured one from the Crystallography Open Database"}, "ground_state": {"method": "r²SCAN+rVV10", "program": "dft", "energy_above_hull_meV_per_atom": 0, "magnetic_order": "none"}, "notes_on_the_results": {"notes": ["Every transition is moved up by 0.44 eV, which makes the least direct gap 2.63 eV, as in HSE06. The band gap in HSE06 is 2.18 eV, and without phonons nothing is absorbed between the two.", "The transition across r²SCAN+rVV10's least direct gap, at a point near k = (0, 0, 0.65), is allowed: its Kane energy 2|p|²/m is 9.01 eV, as a mean over polarisations (0.00 across c and 27 along c).", "Some polarisation reaches 1 per μm at 2.63 eV, and at 2.71 eV all of them do, a spread of 0.08 eV. By axis, it is first reached at 2.71 eV across c and 2.63 eV along c.", "Up to 10 eV, the mean ε₂, smoothed by 0.1 eV, has peaks of 15 at 3.4 eV, 9.2 at 5.1 eV and 4.9 at 6.7 eV.", "The mean index rises by 0.6665 from 656 to 486 nm, for an Abbe number of 3.3, which doesn't count, since the crystal absorbs at or near those wavelengths.", "Sunlight (AM1.5G) offers 11.0 mA/cm² above the band gap of 2.18 eV, of which a film 500 nm thick on a mirror, with no reflection at its front, absorbs 4.7 by direct transitions. With only the radiative loss of a perfect absorber with that gap, a film's efficiency would be 8.1%. With so indirect a gap a real film also absorbs with a phonon's help, as silicon does, and could be far more efficient.", "Spin–orbit coupling, which is left out, narrows the least direct gap by 0.14 eV, and may move the onsets by as much.", "The remaining notes are on the crystal's structure and ground state.", "In our tests on crystals of molecules, so narrow a gap in r²SCAN+rVV10 was typically 25 to 40% narrower than HSE06's, which may itself be too narrow."]}, "run_times": {"this_property": ["HSE06 single point with band energies (4 atoms, 75 k-points, bands at 5 k-points): 13 s on 16 vCPUs (AMD EPYC).", "r²SCAN+rVV10 single point with independent-particle optics (4 atoms, 147 k-points, 62 bands, k·p interpolation between the k-points): 33 s on 4 vCPUs (AMD EPYC).", "r²SCAN+rVV10 single point with independent-particle optics (4 atoms, 147 k-points, 1 k-point for the optics, 9 empty bands): 11 s on 4 vCPUs (AMD EPYC).", "Together these used 6.4 vCPU-minutes."]}}